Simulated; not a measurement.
{"formula": "CoSnO3", "space_group": "R3c", "property": "band gap and magnetic moments under pressure", "method": {"name": "r²SCAN+U (U = 2.3 eV on Co), from cells of slightly less and more volume with the shape and atoms relaxed, at 0 K", "program": "dft", "known_error": "In our tests of r²SCAN on nine mostly stiff crystals without moments, the gap's dE/d ln V was on average 1.0 eV from the measured one and its dE/dP 7 meV per GPa, though a soft crystal's error per GPa can be many times that, and those tests say nothing of a magnet's slopes."}, "notes": ["The slopes leave out spin–orbit coupling, which can change them.", "The remaining notes are on the crystal's structure and ground state.", "In our tests on oxides, the gap in r²SCAN with a U missed measured ones by 0.5 eV on average, and was about as often too wide as too narrow.", "r²SCAN+U can choose the wrong magnetic order, or give one to a crystal that really has none."], "values": {"gap_slope_with_pressure_meV_per_GPa": 19.9, "gap_slope_with_log_volume_eV": -3.8, "least_direct_gap_slope_with_log_volume_eV": -3.92, "log_moment_slope_with_log_volume": 0.08, "hydrostatic_bulk_modulus_GPa": 191}, "structure": {"cell": {"a": 5.285, "c": 13.996}, "sites": [["Co", "6a", 0, 0, 0], ["Sn", "6a", 0, 0, 0.2128], ["O", "18b", 0.0382, 0.3601, 0.2796]], "relaxed_in": "r²SCAN+U (U = 2.3 eV on Co)", "starting_structure": "a calculated one from the Alexandria database"}, "ground_state": {"method": "r²SCAN+U", "program": "dft", "energy_above_hull_meV_per_atom": 11, "band_gap_eV": 1.56, "band_gap_with_spin_orbit_eV": 1.54, "magnetic_order": "antiferromagnetic"}, "notes_on_the_results": {"notes": ["With 2% less and more volume (steps of 0.02 in ln V), and the shape and atoms relaxed, in the same magnetic order, the pressure changes by +3.98 and −3.66 GPa, which is a bulk modulus of 191 GPa. Each 1% of volume changes a by 0.28% and c by 0.44%.", "The r²SCAN+U gap changes by +76 meV when squeezed and by −77 meV when stretched, so dE/d ln V is −3.80 eV and dE/dP is 19.9 meV per GPa.", "The least direct gap changes by +78 meV when squeezed and by −79 meV when stretched, so its dE/d ln V is −3.92 eV and its dE/dP is 20.5 meV per GPa.", "The integral of the spin density's size, which is 0.58 μB per atom, changes by −0.17% when squeezed and by +0.16% when stretched, so d ln m/d ln V is 0.08."]}, "run_times": {"this_property": ["r²SCAN+U relaxation in a fixed cell, 5 runs (10 atoms, 7×7×7 k-mesh, spin-polarised): from 18 s (1 step) to 31 s (4 steps) on 16 vCPUs (AMD EPYC), summing to 2.0 min.", "r²SCAN+U single point with band energies, 3 runs (10 atoms, 7×7×7 k-mesh, bands at 52 k-points, spin-polarised): 16 to 19 s each on 16 vCPUs (AMD EPYC), summing to 52 s.", "Together these used 47 vCPU-minutes."]}}